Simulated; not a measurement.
{"material": "amorphous SiO₂/largely crystalline HfO₂ with an oxide layer of 50% B and 50% Ba, at 10.9×10¹⁴ cations/cm²", "family": "thinner and thicker dipole layers between amorphous silica and largely crystalline hafnia", "design": {"dopant": "B", "codopant": "Ba", "share": 50, "cations": 12}, "added_cations_1e14_per_cm2": {"B": 5.44, "Ba": 5.44}, "method": "Learned potentials made this structure. NEP89 quenched the two films, and PET-MAD relaxed them, and then, with every mass set to 25 u, melted the middle of the stack at 5000 K, held it at 3200 K for 4.5 ps, cooled it to 1400 K in 9 ps and then to 100 K, and relaxed it. r²SCAN at 500 eV (PAW, Γ point, dipole correction) then relaxed it for up to 12 steps, towards 0.12 eV/Å. Atoms tagged 0 stayed where the potentials put them, and those tagged 2 moved as one body. The undoped stacks' and crystalline oxides' values were calculated beforehand in the DFT code, with the same PAW files. A threshold shift is the vacuum step of a blank, which is the same stack with a layer of HfO₂, less this stack's. The blank's layer has as many cations as this one. What HSE06 adds to the blank is taken from a blank with eight. No cell was tested for whether bonds still join the silica to the hafnia.", "check_against_measurements": "At this dose the method failed its check. With La, Al and Y, mean shifts from the blank were 0.37 V off, where predicting no shift gives 0.29, though the three came out in the measured order. From the stack with no layer, which wasn't the check's zero, they were 0.20 V off. The measured values were interpolated or scaled from other doses, and the other elements and quantities are unchecked at this one. No measured shift was compared for B. No measured shift was compared for Ba.", "limits": "There is no silicon channel, gate metal or fixed charge, and the layer was put at the interface by hand. The potentials have no explicit long-range electrostatics. PET-MAD's energies favour large dipoles more than r²SCAN's do, so it probably exaggerates differences between layers. The slab's free faces can set its gap. The melt's height is fixed by an assumed volume for each oxide, which the added thickness mostly repeats.", "note": "This is one small glass. Its step scatters from glass to glass by 0.6 to 1.2 V, depending on the layer, so only the mean of many is a prediction. A state's shares are as the DFT code divides it among the atoms, and another division would give other shares.", "zero_of_the_shifts": "The blank only adds HfO₂ to HfO₂, which should shift nothing, yet its vacuum step lies 0.41 ± 0.05 V from that of the stack with no layer, for an unknown cause. So the zero of these shifts is unsure by about that much, and those from the blank were mostly more negative than the measured ones.", "threshold_shift_of_all_cells_V": {"mean": -1.171, "standard_error": 0.091, "cells": 126, "mean_from_the_stack_with_no_layer": -0.758}, "r2SCAN": {"vacuum_step_hafnia_less_silica_eV": -0.28, "slab_gap_eV": 4.109, "highest_filled_state_shares": {"Si": 0.04, "O": 0.95, "Hf": 0.0, "Ba": 0.01, "B": 0.0}, "lowest_empty_state_shares": {"Si": 0.28, "O": 0.68, "Hf": 0.01, "Ba": 0.03, "B": 0.01}, "threshold_shift_V": -1.149, "largest_force_left_eV_per_angstrom": 0.318, "dopants": {"B": {"effective_coordination_number": 2.92, "oxygen_bond_angstrom": 1.373, "share_of_its_oxygens_on_Si": 0.07, "share_of_its_oxygens_on_Hf": 0.4}, "Ba": {"effective_coordination_number": 6.23, "oxygen_bond_angstrom": 2.734, "share_of_its_oxygens_on_Si": 0.26, "share_of_its_oxygens_on_Hf": 0.48}}, "Si_O_Si_bridges": 46, "oxygens_on_one_Si": 4, "O_O_bonds": 0}, "structure_from_the_learned_potentials": {"cell_angstrom": [10.5, 10.5, 31.0], "elements": "Si Si O O O Si O Si Si O O Si O O Si O O O O O O Si O O Si Si Si Si O O O Si O O O O Si O Si O O O O O Si O O O Si O O Si O Si O O Si O O O Si O Si O O O O O Si O Si O O O O Hf O Hf O Hf O O Hf O Hf Hf O O Hf O O O Hf O Hf O Hf O O O Hf O Hf O Hf Hf O Hf O O O O O O O O O O O O Hf O O O O Hf Hf O O Hf O O O Hf Hf Hf O Hf O O Hf O O O O Ba O O Ba O O Ba O B O O O O O O O B Ba B Ba O B Ba B B O", "tags": "011011000100011110110110101111011001110111111100100100111010000011000100212111112222122221121212211111221112212111212121221212121222212221112211111111111111111111111111111", "positions_angstrom": [[5.265, 9.789, 6.472], [7.636, 5.697, 9.5], [0.669, 6.336, 13.383], [4.364, 3.748, 6.877], [8.636, 5.053, 10.612], [1.191, 4.888, 12.912], [2.082, 4.79, 7.528], [4.171, 7.804, 8.486], [0.012, 1.104, 7.199], [4.39, 10.043, 11.866], [4.382, 6.175, 8.205], [0.307, 8.926, 6.208], [2.952, 1.602, 7.682], [9.559, 0.972, 13.758], [9.022, 9.15, 11.463], [7.862, 2.813, 13.151], [7.026, 5.521, 12.707], [5.263, 8.869, 7.85], [9.613, 2.612, 11.225], [7.464, 9.726, 20.029], [6.665, 4.502, 8.998], [4.115, 8.45, 11.622], [1.783, 2.925, 9.426], [0.81, 10.486, 6.311], [1.404, 9.071, 12.887], [8.231, 9.89, 6.444], [0.67, 7.096, 14.863], [6.82, 6.988, 11.963], [2.846, 4.727, 12.775], [2.673, 8.13, 12.324], [0.596, 0.721, 8.697], [6.784, 3.852, 12.548], [0.654, 3.742, 13.893], [3.448, 6.298, 5.836], [4.139, 8.991, 5.546], [7.926, 8.16, 12.311], [3.162, 0.627, 11.762], [6.627, 3.139, 11.09], [2.056, 1.378, 9.015], [1.866, 6.36, 15.624], [9.17, 8.422, 10.021], [10.495, 8.954, 12.108], [6.744, 6.748, 10.37], [5.242, 3.826, 13.152], [9.947, 4.088, 10.572], [3.506, 2.136, 12.179], [1.498, 8.148, 5.416], [10.365, 4.466, 9.004], [8.957, 1.644, 12.46], [6.758, 9.815, 5.786], [2.825, 8.132, 7.627], [5.69, 3.546, 9.851], [8.307, 6.558, 8.297], [2.994, 7.885, 6.019], [4.053, 8.055, 10.065], [2.768, 0.566, 10.19], [3.938, 3.691, 12.158], [8.932, 0.849, 6.836], [1.127, 8.656, 14.424], [9.318, 9.075, 5.518], [3.603, 5.219, 7.097], [0.397, 2.699, 7.089], [4.455, 2.186, 7.484], [5.073, 0.924, 6.647], [4.361, 4.137, 10.629], [0.658, 4.698, 11.42], [5.297, 2.321, 8.883], [10.45, 8.149, 7.626], [1.056, 3.74, 8.197], [5.315, 7.578, 12.358], [9.045, 8.014, 8.455], [8.076, 9.159, 7.877], [2.15, 5.697, 25.524], [6.068, 8.283, 15.731], [9.145, 5.697, 25.52], [9.149, 8.515, 20.38], [5.639, 4.591, 21.86], [3.906, 6.009, 21.433], [2.142, 7.12, 21.653], [7.345, 0.655, 21.422], [9.139, 2.887, 25.58], [2.144, 0.446, 25.53], [0.396, 1.738, 25.158], [0.4, 0.485, 23.574], [9.325, 3.373, 20.205], [9.152, 9.576, 24.06], [9.15, 0.448, 25.532], [0.396, 3.211, 23.772], [3.898, 6.986, 25.156], [0.516, 2.108, 19.886], [7.486, 4.437, 20.007], [5.647, 8.136, 25.583], [7.419, 5.928, 21.425], [5.643, 0.446, 25.516], [2.147, 8.626, 20.181], [7.405, 0.479, 23.574], [2.148, 4.324, 24.053], [7.038, 1.758, 19.489], [2.195, 1.842, 21.698], [0.352, 7.36, 19.879], [5.629, 3.371, 20.139], [3.847, 7.366, 19.846], [9.143, 4.322, 24.054], [7.383, 5.733, 23.574], [0.423, 5.989, 21.471], [3.95, 0.722, 21.453], [10.37, 3.762, 16.166], [5.64, 4.326, 24.057], [2.15, 2.888, 25.581], [1.991, 8.622, 18.101], [2.148, 8.139, 25.582], [0.294, 9.892, 19.935], [2.12, 9.846, 21.868], [5.717, 1.886, 21.63], [7.402, 8.457, 23.771], [9.169, 9.836, 21.958], [5.643, 5.694, 25.535], [9.159, 7.106, 21.808], [3.885, 0.477, 23.569], [9.218, 4.594, 21.91], [5.648, 9.568, 24.053], [5.64, 2.887, 25.581], [3.932, 9.89, 19.933], [3.898, 8.453, 23.763], [7.783, 0.835, 17.331], [3.892, 1.737, 25.15], [2.238, 3.253, 20.222], [3.894, 3.201, 23.755], [5.684, 7.083, 21.582], [7.397, 6.986, 25.158], [0.4, 8.457, 23.761], [0.402, 5.734, 23.569], [7.39, 3.207, 23.762], [0.41, 0.717, 21.441], [0.4, 6.99, 25.152], [2.149, 9.574, 24.055], [3.902, 5.73, 23.572], [5.68, 8.514, 20.092], [3.946, 2.092, 19.88], [5.644, 9.818, 21.871], [7.393, 1.74, 25.152], [9.152, 8.136, 25.584], [2.136, 4.568, 21.877], [0.441, 4.645, 19.882], [2.253, 3.173, 18.014], [2.062, 6.033, 18.019], [1.962, 0.09, 12.699], [5.927, 5.19, 16.391], [5.02, 0.864, 17.663], [5.621, 3.468, 18.031], [3.873, 4.642, 19.929], [0.477, 1.23, 17.35], [7.546, 7.245, 19.826], [2.725, 3.366, 16.767], [5.739, 8.748, 18.064], [2.041, 2.952, 15.636], [3.875, 8.265, 16.67], [9.06, 1.83, 21.472], [9.746, 7.206, 15.594], [8.518, 0.208, 11.563], [3.876, 4.097, 16.494], [5.292, 8.408, 16.818], [8.33, 9.499, 15.149], [5.195, 4.272, 17.026], [4.337, 6.355, 14.719], [2.819, 10.442, 16.833], [0.792, 3.53, 15.257], [8.403, 5.23, 16.878], [7.877, 1.735, 18.312], [2.869, 9.16, 17.194], [8.842, 2.738, 18.318]]}, "structure_after_r2SCAN": {"cell_angstrom": [10.5, 10.5, 31.0], "elements": "Si Si O O O Si O Si Si O O Si O O Si O O O O O O Si O O Si Si Si Si O O O Si O O O O Si O Si O O O O O Si O O O Si O O Si O Si O O Si O O O Si O Si O O O O O Si O Si O O O O Hf O Hf O Hf O O Hf O Hf Hf O O Hf O O O Hf O Hf O Hf O O O Hf O Hf O Hf Hf O Hf O O O O O O O O O O O O Hf O O O O Hf Hf O O Hf O O O Hf Hf Hf O Hf O O Hf O O O O Ba O O Ba O O Ba O B O O O O O O O B Ba B Ba O B Ba B B O", "tags": "011011000100011110110110101111011001110111111100100100111010000011000100212111112222122221121212211111221112212111212121221212121222212221112211111111111111111111111111111", "positions_angstrom": [[5.265, 9.789, 6.472], [7.648, 5.687, 9.493], [0.825, 6.298, 13.613], [4.364, 3.748, 6.877], [8.659, 5.061, 10.604], [1.3, 4.855, 13.072], [2.082, 4.79, 7.528], [4.171, 7.804, 8.486], [0.012, 1.104, 7.199], [4.443, 10.028, 11.835], [4.382, 6.175, 8.205], [0.307, 8.926, 6.208], [2.952, 1.602, 7.682], [9.77, 1.001, 13.603], [9.055, 9.14, 11.449], [7.977, 2.808, 13.084], [7.068, 5.506, 12.654], [5.263, 8.869, 7.85], [9.641, 2.578, 11.101], [8.543, 9.396, 19.981], [6.665, 4.502, 8.998], [4.146, 8.435, 11.618], [1.786, 2.927, 9.424], [0.81, 10.486, 6.311], [1.458, 9.106, 12.837], [8.231, 9.89, 6.444], [1.144, 7.178, 14.992], [6.857, 6.991, 11.931], [2.926, 4.716, 12.751], [2.678, 8.144, 12.255], [0.596, 0.721, 8.697], [6.867, 3.819, 12.502], [0.995, 3.723, 14.167], [3.448, 6.298, 5.836], [4.139, 8.991, 5.546], [7.977, 8.135, 12.269], [3.231, 0.623, 11.723], [6.678, 3.087, 11.057], [2.056, 1.378, 9.015], [2.566, 6.685, 15.493], [9.228, 8.42, 10.006], [10.516, 8.945, 12.128], [6.758, 6.752, 10.343], [5.34, 3.773, 13.136], [9.98, 4.101, 10.599], [3.6, 2.122, 12.142], [1.498, 8.148, 5.416], [10.365, 4.466, 9.004], [9.044, 1.628, 12.368], [6.758, 9.815, 5.786], [2.825, 8.132, 7.627], [5.719, 3.529, 9.852], [8.307, 6.558, 8.297], [2.994, 7.885, 6.019], [4.077, 8.046, 10.058], [2.813, 0.567, 10.154], [4.011, 3.679, 12.164], [8.932, 0.849, 6.836], [1.237, 8.76, 14.395], [9.318, 9.075, 5.518], [3.603, 5.219, 7.097], [0.397, 2.699, 7.089], [4.455, 2.186, 7.484], [5.073, 0.924, 6.647], [4.424, 4.149, 10.64], [0.574, 4.657, 11.64], [5.297, 2.321, 8.883], [10.45, 8.149, 7.626], [1.056, 3.74, 8.197], [5.354, 7.567, 12.34], [9.045, 8.014, 8.455], [8.076, 9.159, 7.877], [3.24, 5.371, 25.471], [6.883, 7.999, 15.604], [10.236, 5.37, 25.468], [10.23, 8.196, 20.351], [6.734, 4.273, 21.793], [4.986, 5.687, 21.376], [3.216, 6.792, 21.621], [8.41, 0.34, 21.374], [10.229, 2.561, 25.527], [3.234, 0.12, 25.477], [1.487, 1.412, 25.105], [1.491, 0.158, 23.522], [10.412, 3.035, 20.112], [10.242, 9.25, 24.008], [10.24, 0.122, 25.479], [1.486, 2.885, 23.719], [4.988, 6.66, 25.103], [1.59, 1.771, 19.87], [8.562, 4.116, 19.904], [6.737, 7.81, 25.53], [8.514, 5.588, 21.363], [6.733, 0.12, 25.464], [3.24, 8.282, 20.15], [8.495, 0.153, 23.521], [3.238, 3.998, 24.0], [8.047, 1.455, 19.405], [3.276, 1.524, 21.664], [1.426, 7.035, 19.853], [6.682, 3.057, 20.074], [4.916, 7.068, 19.818], [10.233, 3.996, 24.002], [8.474, 5.407, 23.521], [1.5, 5.654, 21.436], [5.028, 0.407, 21.407], [11.316, 4.359, 16.488], [6.731, 4.0, 24.004], [3.24, 2.562, 25.528], [2.938, 8.406, 18.09], [3.238, 7.812, 25.529], [1.34, 9.585, 19.891], [3.209, 9.524, 21.803], [6.791, 1.574, 21.583], [8.492, 8.131, 23.718], [10.25, 9.522, 21.913], [6.733, 5.368, 25.482], [10.229, 6.787, 21.774], [4.976, 0.151, 23.516], [10.286, 4.26, 21.839], [6.738, 9.242, 24.0], [6.73, 2.56, 25.528], [5.029, 9.583, 19.856], [4.989, 8.127, 23.711], [8.702, 0.54, 17.244], [4.983, 1.411, 25.097], [3.308, 2.935, 20.183], [4.985, 2.875, 23.703], [6.797, 6.761, 21.477], [8.487, 6.66, 25.105], [1.491, 8.131, 23.708], [1.492, 5.408, 23.516], [8.48, 2.88, 23.709], [1.477, 0.397, 21.409], [1.49, 6.664, 25.099], [3.239, 9.248, 24.002], [4.992, 5.404, 23.52], [6.734, 8.211, 20.025], [5.012, 1.769, 19.839], [6.717, 9.498, 21.813], [8.483, 1.414, 25.099], [10.243, 7.81, 25.531], [3.217, 4.251, 21.837], [1.524, 4.313, 19.854], [3.213, 2.715, 17.998], [2.686, 5.78, 17.819], [2.007, 0.118, 12.635], [6.584, 5.121, 16.506], [5.999, 0.6, 17.617], [6.533, 3.208, 17.947], [4.933, 4.319, 19.891], [1.57, 0.594, 17.478], [8.692, 6.877, 19.718], [3.514, 3.106, 16.754], [6.855, 8.377, 17.976], [2.608, 2.952, 15.705], [4.85, 7.857, 16.817], [10.112, 1.512, 21.395], [10.428, 7.277, 16.034], [8.546, 0.195, 11.512], [4.685, 3.777, 16.441], [6.262, 8.059, 16.785], [9.004, 9.463, 15.169], [5.984, 4.052, 17.029], [4.964, 6.172, 14.773], [3.877, 10.069, 16.688], [1.423, 3.713, 15.507], [8.994, 5.429, 17.274], [8.89, 1.411, 18.241], [3.87, 8.817, 17.166], [9.945, 2.298, 18.256]]}, "run_times": ["melt and quench of 2 cells with the learned potential PET-MAD, 64 runs (171 atoms): 2,115 to 7,243 s each on 4 vCPUs (AMD EPYC, Intel Xeon).", "r²SCAN relaxation, 126 runs (171 atoms): 145 to 894 s each on 16 vCPUs (AMD EPYC, Intel Xeon).", "HSE06 single point, 4 runs (171 atoms): 556 to 896 s each on 16 vCPUs (AMD EPYC, Intel Xeon)."]}